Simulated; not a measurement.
{"formula": "Cs2InCrCl6", "space_group": "Fm-3m", "property": "magnetic ground state among collinear orders", "method": {"name": "r²SCAN+U+rVV10 (U = 1 eV on Cr)", "program": "dft", "known_error": "On oxides and halides with a U in our tests, it told rightly whether a magnet has a net moment or is an antiferromagnet in 158 of 184, missed measured ordered moments by 0.3 μB on average, and gave an order to 10 of 11 that really have none. Its competing phases and elements may have used any of our builds. Put on one zero, their energies agreed within 0.13 meV per atom in nine of ten, but about one magnetic run in fifty ended in another state."}, "notes": ["The moments are spins alone, and a site's is that within a sphere whose radius is about 0.4 of its atom's shortest bond.", "In our tests on five chlorides and bromides, the gap in r²SCAN with a U was up to 1.5 eV too narrow."], "caution": "Some of these results are doubtful; see the notes after them.", "values": {"magnetic_order": "antiferromagnetic", "kind_of_order_is_decided_in_this_method": true, "net_moment_μB_per_formula_unit": 0.0, "site_moments_μB": {"Cr": [2.91, -2.91]}, "list_of_orders": [{"order": "the ground state's order (spins opposed in half of the Cr–Cr pairs at 7.46 Å)", "energy_meV_per_magnetic_atom": -25}, {"order": "spins opposed in 2/3 of the Cr–Cr pairs at 7.46 Å", "energy_meV_per_magnetic_atom": -16.6}, {"order": "parallel spins", "energy_meV_per_magnetic_atom": 0}, {"order": "no moments", "energy_meV_per_magnetic_atom": 3668}]}, "structure": {"cell": {"a": 10.524}, "sites": [["Cs", "8c", 0.25, 0.25, 0.25], ["In", "4a", 0, 0, 0], ["Cr", "4b", 0.5, 0.5, 0.5], ["Cl", "24e", 0.2738, 0, 0]], "relaxed_in": "r²SCAN+U+rVV10 (U = 1 eV on Cr)", "starting_structure": "a calculated one from the Alexandria database"}, "ground_state": {"method": "r²SCAN+U+rVV10", "program": "dft", "energy_above_hull_meV_per_atom": 28}, "notes_on_the_results": {"notes": ["By their coarse meshes of k-points, the list's energies can be several meV off.", "Spins are opposed in half of the Cr–Cr pairs at 7.44 Å and in all at 10.52 Å. The spins form alternating (111) layers, 6.1 Å apart. With its spins parallel, the net moment is 3.00 μB per formula unit, which counts the spin outside the spheres too.", "This is the lowest state found from four collinear starts. The list's distances and energies, per Cr, are from rougher runs with fewer k-points, on the structure relaxed from parallel spins. With the two compared states relaxed and with the full k-points, this state lies 28 meV per Cr below parallel spins. In the list, the state at +3668 is a metal."]}}